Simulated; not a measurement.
{"formula": "BaGa(PO4)2", "space_group": "C2/m", "property": "phonon spectrum", "method": {"name": "harmonic phonons by finite displacements in r²SCAN", "program": "Our DFT code for the forces and phonopy 4.13 for the interpolation, with our own scripts for the force constants and sums", "known_error": "In our tests of r²SCAN, 11 of 136 crystals with a measured structure had an imaginary mode, and in 7 crystals whose lowest mode was at 20i to 73i cm⁻¹, VASP's lay within 9 cm⁻¹ of it."}, "notes": ["The force constants are from frozen waves at 6 distinct wavevectors, on a superlattice that is at least 9 Å across. The softest waves were calculated again with more k-points.", "The electrons are smeared by 0.15 eV, which weakens any anomaly that comes from the Fermi surface.", "The zone's boundary is listed only where a wave doubles the cell.", "The k-points can move a metal's low modes far: in our tests a denser mesh raised one by half in one metal, and made a large imaginary one real in another.", "The spectrum is that of this magnetic state, and weak moments that the real metal lacks could hide an instability.", "The dispersion's lines are in the reciprocal axes of the conventional cell, and run from Γ up to the wave that doubles the primitive cell. A point with * is interpolated, which is least sure for the lowest branches, and can make a real mode imaginary. On a superlattice under 10 Å across, a low mode with * can be off by half or more, as one was in our test of HfVGe.", "A negative frequency is an imaginary one.", "Wavevectors q are in the reciprocal axes of the conventional cell.", "The remaining notes are on the crystal's structure and ground state.", "r²SCAN can give a metal moments that are too large, or that the real one lacks, and can choose the wrong order."], "caution": "Some of these results are doubtful; see the notes after them.", "structure": {"cell": {"a": 8.073, "b": 5.167, "c": 7.777, "beta": 94.58}, "sites": [["Ba", "2a", 0, 0, 0], ["Ga", "2c", 0, 0, 0.5], ["P", "4i", 0.3749, 0, 0.7008], ["O", "4i", 0.2397, 0, 0.5498], ["O", "4i", 0.3142, 0, 0.881], ["O", "8j", 0.0171, 0.2563, 0.3168]], "relaxed_in": "r²SCAN", "starting_structure": "a calculated one from the Alexandria database"}, "values": {"has_imaginary_modes": true, "most_imaginary_frequency_cm-1": -55, "most_imaginary_at": "q = (1/2, 1/2, 1/2)", "highest_frequency_cm-1": 1043, "optical_frequencies_at_gamma_cm-1": [73, 75, 76, 130, 139, 146, 166, 173, 181, 211, 215, 251, 268, 302, 311, 385, 398, 442, 444, 488, 495, 503, 503, 504, 518, 920, 965, 966, 976, 978, 994, 1037, 1042], "frequencies_at_zone_boundary_cm-1": {"q = (1/2, 1/2, 1/2)": [-55, 48, 67, 69, 92, 106, 137, 143, 154, 181, 191, 217, 218, 248, 272, 284, 287, 300, 362, 370, 434, 441, 469, 500, 505, 509, 517, 535, 923, 939, 948, 956, 999, 1012, 1032, 1043], "q = (1/2, 1/2, 0)": [-47, -16, 64, 67, 89, 126, 132, 132, 157, 191, 195, 212, 217, 246, 272, 276, 289, 302, 362, 372, 430, 442, 471, 496, 506, 508, 526, 528, 923, 939, 949, 956, 997, 1015, 1037, 1037], "q = (1, 0, 1/2)": [43, 77, 92, 93, 124, 128, 142, 164, 165, 170, 171, 209, 232, 239, 248, 262, 272, 299, 368, 368, 409, 451, 488, 507, 508, 509, 522, 522, 937, 949, 964, 967, 981, 1002, 1037, 1039], "q = (0, 0, 1/2)": [52, 55, 56, 57, 64, 95, 104, 141, 153, 166, 172, 176, 199, 214, 253, 275, 297, 312, 383, 402, 439, 446, 486, 490, 501, 503, 506, 520, 920, 966, 968, 978, 979, 988, 1039, 1042], "q = (1, 0, 0)": [58, 58, 97, 98, 128, 133, 140, 146, 157, 172, 177, 208, 232, 239, 246, 264, 279, 298, 360, 377, 412, 450, 478, 503, 506, 510, 522, 534, 937, 948, 964, 968, 980, 1004, 1033, 1042]}, "dispersion_cm-1": {"(ζ, 0, 0)": {"ζ = 0": [0, 0, 0, 73, 75, 76, 130, 139, 146, 167, 173, 181, 211, 215, 251, 268, 302, 311, 385, 398, 442, 444, 488, 495, 503, 503, 504, 518, 920, 965, 966, 976, 978, 994, 1037, 1042], "ζ = 1/2*": [52, 55, 79, 82, 105, 112, 130, 146, 157, 164, 175, 202, 205, 228, 240, 269, 295, 299, 373, 391, 426, 448, 479, 500, 506, 508, 519, 521, 928, 960, 967, 967, 979, 1000, 1037, 1041], "ζ = 1": [58, 58, 97, 98, 128, 133, 140, 146, 157, 172, 177, 208, 232, 239, 246, 264, 279, 298, 360, 377, 412, 450, 478, 503, 506, 510, 522, 534, 937, 948, 964, 968, 980, 1004, 1033, 1042]}, "(0, ζ, 0)": {"ζ = 0": [0, 0, 0, 73, 75, 76, 130, 139, 146, 167, 173, 181, 211, 215, 251, 268, 302, 311, 385, 398, 442, 444, 488, 495, 503, 503, 504, 518, 920, 965, 966, 976, 978, 994, 1037, 1042], "ζ = 5/12*": [-44, 32, 68, 72, 90, 110, 125, 135, 157, 159, 199, 209, 221, 224, 271, 281, 300, 303, 372, 373, 427, 448, 477, 493, 502, 509, 522, 528, 925, 932, 950, 962, 996, 1014, 1034, 1039], "ζ = 1/2*": [-6, 40, 75, 77, 97, 118, 132, 132, 153, 159, 199, 208, 216, 234, 276, 282, 299, 300, 367, 370, 425, 447, 475, 494, 501, 512, 524, 530, 923, 938, 948, 958, 997, 1014, 1034, 1039], "ζ = 1": [58, 58, 97, 98, 128, 133, 140, 146, 157, 172, 177, 208, 232, 239, 246, 264, 279, 298, 360, 377, 412, 450, 478, 503, 506, 510, 522, 534, 937, 948, 964, 968, 980, 1004, 1033, 1042]}, "(0, 0, ζ)": {"ζ = 0": [0, 0, 0, 73, 75, 76, 130, 139, 146, 167, 173, 181, 211, 215, 251, 268, 302, 311, 385, 398, 442, 444, 488, 495, 503, 503, 504, 518, 920, 965, 966, 976, 978, 994, 1037, 1042], "ζ = 1/4*": [31, 32, 56, 61, 71, 76, 123, 140, 149, 166, 173, 179, 206, 215, 252, 272, 299, 312, 384, 400, 440, 445, 487, 493, 502, 503, 506, 519, 920, 966, 966, 977, 978, 991, 1038, 1042], "ζ = 1/2": [52, 55, 56, 57, 64, 95, 104, 141, 153, 166, 172, 176, 199, 214, 253, 275, 297, 312, 383, 402, 439, 446, 486, 490, 501, 503, 506, 520, 920, 966, 968, 978, 979, 988, 1039, 1042]}}, "density_of_states": {"bin_width_cm-1": 100, "percent_of_modes": [12, 18, 17, 7, 11, 11, 0, 0, 0, 14, 8], "percent_imaginary": 0.8}, "mean_frequency_cm-1": null, "zero_point_energy_meV_per_atom": null, "vibrational_entropy_J_per_K_mol_atoms": null, "isochoric_heat_capacity_J_per_K_mol_atoms": null}, "ground_state": {"method": "r²SCAN", "program": "our DFT code", "energy_above_hull_meV_per_atom": 83, "magnetic_order": "ferromagnetic", "kind_of_order_is_decided_in_this_method": false}, "notes_on_the_results": {"notes": ["There are imaginary modes at 2 of the 6 wavevectors that were calculated. The lowest calculated mode is 55i cm⁻¹ at q = (1/2, 1/2, 1/2). It has 71% of its kinetic energy on O and 20% on P. O moves furthest. So in r²SCAN the crystal would distort at 0 K, but that functional can invent such a mode in a magnetic metal. In our test it gave a stable ferromagnet (hcp Co) a mode of about 250i cm⁻¹ in two codes, where PBEsol has a real one at 266 cm⁻¹.", "The sums over the modes don't count as values, since they need every mode to be real. With every imaginary mode, which is 0.8% of all, taken as a real one of the same size, the sums over the zone give a mean frequency of 432 cm⁻¹, a zero-point energy of 80.3 meV per atom, and at 298 K an entropy of 20.3 and a heat capacity of 17.4 J/(K·mol of atoms). The lowest gap in the spectrum runs from 313 to 360 cm⁻¹.", "It's calculated as a metal, without LO–TO splitting, so if the real crystal has a gap, the top of each band of modes may be too low.", "The forces are those of its calculated ferromagnetic order at 0 K.", "The remaining notes are on the crystal's structure and ground state.", "The magnetic order is undecided, since the lowest states are too close to rank with confidence.", "The ground state's Fermi level lies about 0.4 eV below a gap of about 5.5 eV, with 1 hole between them for every 12 atoms. The crystal's carriers and moments are those of holes in its anions' p bands. A functional without exact exchange spreads such holes too far, and so can a hybrid on the same symmetric structure. A real crystal would probably trap them, on single anions or in bonds between two, and not be a magnetic metal."]}, "run_times": {"this_property": ["Our DFT code, r²SCAN single point, 141 runs (spin-polarised): from 15 s (12 atoms, 384 k-points) to 5.9 min (24 atoms, 432 k-points) on 16 vCPUs, summing to 3.5 h.", "phonopy, phonon spectrum and thermal properties from given force constants (12 atoms): 2 s on 4 vCPUs (Intel Xeon).", "phonopy, phonon density of states from given force constants (12 atoms): 2 s on 4 vCPUs (Intel Xeon).", "phonopy, phonon dispersion from given force constants (12 atoms): 1 s on 4 vCPUs (Intel Xeon).", "Together these used 55 vCPU-hours."]}}